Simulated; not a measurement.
{"formula": "NaAgF4", "space_group": "I4/mcm", "property": "band gap", "method": {"name": "HSE06, without phonons or spin–orbit coupling, but for the values that name the coupling", "program": "dft", "known_error": "In our one test on a compound with trivalent Cu, Ag or Au, the mixed-valent AgO, HSE06's gap was a few tenths of an eV narrower than the measured one, though it often overstates other metals' gaps between d levels."}, "notes": ["If this gap lies between the filled and the empty d levels of Ag, excitations within that shell can absorb light far below it.", "Coordinates of k are in the reciprocal axes of the conventional cell."], "structure": {"cell": {"a": 5.498, "c": 10.462}, "sites": [["Na", "4a", 0, 0, 0.25], ["Ag", "4d", 0, 0.5, 0], ["F", "16l", 0.1791, 0.6791, 0.1273]], "relaxed_in": "r²SCAN", "starting_structure": "a measured one from the Crystallography Open Database"}, "values": {"band_gap_eV": 3.45, "gap_type": "indirect", "valence_top_at": "zone-boundary point k = (0, 0, 1)", "conduction_bottom_at": "zone-boundary point k = (0.5, 0.5, 0)", "least_direct_gap_eV": 3.54, "least_direct_gap_at": "zone-boundary point k = (0.5, 0.5, 0)", "band_gap_with_spin_orbit_eV": 3.44}, "ground_state": {"method": "r²SCAN", "program": "dft", "energy_above_hull_meV_per_atom": 0, "band_gap_eV": 1.84, "magnetic_order": "none"}, "notes_on_the_results": {"notes": ["The gap with spin–orbit coupling is HSE06's, less the 0.01 eV that the coupling takes from the gap in r²SCAN on this structure.", "In hindsight, the test on AgO probably shows no error of HSE06's."]}, "run_times": {"this_property": ["HSE06 single point with band energies (12 atoms, 75 k-points, bands at 5 k-points): 17 s on 16 vCPUs (AMD EPYC).", "r²SCAN+SOC single point with band energies (12 atoms, 75 k-points, with a search for the band edges over many further k-points): 10 s on 16 vCPUs (AMD EPYC).", "Together these used 7.2 vCPU-minutes.", "Of these, the runs added for a study of the band edges with spin–orbit coupling (methods run: r²SCAN+SOC) used 2.7 vCPU-minutes.", "A calculation may also rest on runs that weren't added for it."]}}